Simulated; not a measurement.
{"series": "β-Hydride elimination from vinyl in M(vinyl)Cl3, in the gas", "what_changes": "the central atom, M", "about": "These values are gathered from the members' own records, and the series may have further members that aren't given here. A pair of members is compared in the methods that have both. The methods disagree on it if two put it in opposite orders, each by more than any stated margin, and it's otherwise too close to tell if one is within that margin. Signs are counted likewise. A percentage is null where the mean size is within the margin. Agreement between methods doesn't show that they're right.", "quantities": [{"quantity": "the reaction's enthalpy at 298 K, in kJ/mol", "methods_and_checks": ["Single points, in Gaussian bases, on PBE0-D3(BJ) structures, with shared vibrational and spin–orbit terms. CCSD(T) is in a triple-zeta basis, with MP2's correction to quadruple zeta. A member may never have been made. The check that follows covers only the members that are marked as within it. On 16 measured enthalpies of reductive elimination (of H2, CH4, SiH4 or a halogen, mostly from groups 13 and 14), ωB97M-V is off by a mean of 11 kJ/mol (3.7%), and passes the marks that were set beforehand."], "members": [{"member": "Ti(vinyl)Cl3", "ωB97M-V": 186.4, "PBE0-D3(BJ)": 214.0, "r²SCAN-D4": 210.8, "ωB97M(2)": 189.2, "CCSD(T)": 188.1}, {"member": "Zr(vinyl)Cl3", "ωB97M-V": 195.8, "PBE0-D3(BJ)": 216.9, "r²SCAN-D4": 212.3, "ωB97M(2)": 195.0, "CCSD(T)": 191.3}, {"member": "Hf(vinyl)Cl3", "ωB97M-V": 190.0, "PBE0-D3(BJ)": 213.1, "r²SCAN-D4": 207.5, "ωB97M(2)": 190.3, "CCSD(T)": 187.2}, {"member": "Si(vinyl)Cl3", "ωB97M-V": 192.1, "PBE0-D3(BJ)": 211.9, "r²SCAN-D4": 202.7, "ωB97M(2)": 187.6, "CCSD(T)": 184.4}, {"member": "Ge(vinyl)Cl3", "ωB97M-V": 180.2, "PBE0-D3(BJ)": 199.8, "r²SCAN-D4": 191.0, "ωB97M(2)": 177.9, "CCSD(T)": 176.5}, {"member": "Sn(vinyl)Cl3", "ωB97M-V": 171.6, "PBE0-D3(BJ)": 191.3, "r²SCAN-D4": 182.6, "ωB97M(2)": 169.7, "CCSD(T)": 169.2}], "agreement": {"margin": 4.0, "all methods": {"on_each_member's_sign": {"agree": 6, "disagree": 0}, "on_each_pair's_order": {"agree": 9, "disagree": 1, "too_close_to_tell": 5}}, "PBE0-D3(BJ) against ωB97M-V": {"on_each_member's_sign": {"agree": 6, "disagree": 0}, "on_each_pair's_order": {"agree": 9, "disagree": 0, "too_close_to_tell": 6}, "mean_difference": 21.8, "mean_absolute_difference_as_percent_of_the_mean_size": 11.7, "mean_absolute_difference_in_changes_between_members_as_percent_of_their_mean_size": 32.1}, "r²SCAN-D4 against ωB97M-V": {"on_each_member's_sign": {"agree": 6, "disagree": 0}, "on_each_pair's_order": {"agree": 10, "disagree": 1, "too_close_to_tell": 4}, "mean_difference": 15.1, "mean_absolute_difference_as_percent_of_the_mean_size": 8.1, "mean_absolute_difference_in_changes_between_members_as_percent_of_their_mean_size": 59.0}, "ωB97M(2) against ωB97M-V": {"on_each_member's_sign": {"agree": 6, "disagree": 0}, "on_each_pair's_order": {"agree": 11, "disagree": 0, "too_close_to_tell": 4}, "mean_difference": -1.07, "mean_absolute_difference_as_percent_of_the_mean_size": 1.1, "mean_absolute_difference_in_changes_between_members_as_percent_of_their_mean_size": 28.3}, "CCSD(T) against ωB97M-V": {"on_each_member's_sign": {"agree": 6, "disagree": 0}, "on_each_pair's_order": {"agree": 10, "disagree": 0, "too_close_to_tell": 5}, "mean_difference": -3.23, "mean_absolute_difference_as_percent_of_the_mean_size": 2.0, "mean_absolute_difference_in_changes_between_members_as_percent_of_their_mean_size": 33.8}}}, {"quantity": "the saddle point's enthalpy over the separate reactants at 298 K, in kJ/mol", "methods_and_checks": ["Single points, in Gaussian bases, on PBE0-D3(BJ) structures, with shared vibrational and spin–orbit terms. CCSD(T) is in a triple-zeta basis, with MP2's correction to quadruple zeta. A member may never have been made. The check that follows covers only the members that are marked as within it. A check on 9 measured activation energies (of β-hydride elimination from alkyls of B, Al and Ga, and of the decay of SiH4, Si2H6 and GeH4) missed its marks, as only 5 gave a saddle in PBE0. With ωB97M-V added for such saddles, 9 of the same cases give one, and ωB97M-V is off by a mean of 10 kJ/mol (6.3%), and most on Si2H6, whose saddle lies under its products. Its changes between like molecules are 83% off, and too few are clear for a verdict."], "members": [{"member": "Ti(vinyl)Cl3", "note": "PBE0-D3(BJ) gave no saddle here that could be followed down to both sides, so for this barrier the structures and vibrations of the saddle and the reactants are ωB97M-V's. In enthalpy the saddle lies below the separate products, so parting those takes more than this barrier.", "ωB97M-V": 175.1, "PBE0-D3(BJ)": 190.6, "r²SCAN-D4": 189.3, "ωB97M(2)": 177.0, "CCSD(T)": 177.0}, {"member": "Zr(vinyl)Cl3", "note": "In enthalpy the saddle lies below the separate products, so parting those takes more than this barrier.", "ωB97M-V": 166.0, "PBE0-D3(BJ)": 180.0, "r²SCAN-D4": 176.3, "ωB97M(2)": 166.4, "CCSD(T)": 165.3}, {"member": "Hf(vinyl)Cl3", "note": "In enthalpy the saddle lies below the separate products, so parting those takes more than this barrier.", "ωB97M-V": 169.8, "PBE0-D3(BJ)": 183.1, "r²SCAN-D4": 178.1, "ωB97M(2)": 169.7, "CCSD(T)": 171.8}, {"member": "Si(vinyl)Cl3", "ωB97M-V": 376.1, "PBE0-D3(BJ)": 371.6, "r²SCAN-D4": 365.1, "ωB97M(2)": 383.1, "CCSD(T)": 384.3}, {"member": "Ge(vinyl)Cl3", "ωB97M-V": 402.3, "PBE0-D3(BJ)": 397.3, "r²SCAN-D4": 388.1, "ωB97M(2)": 408.7, "CCSD(T)": 410.7}, {"member": "Sn(vinyl)Cl3", "ωB97M-V": 353.2, "PBE0-D3(BJ)": 352.1, "r²SCAN-D4": 339.4, "ωB97M(2)": 357.9, "CCSD(T)": 360.2}], "agreement": {"margin": 4.0, "all methods": {"on_each_member's_sign": {"agree": 6, "disagree": 0}, "on_each_pair's_order": {"agree": 14, "disagree": 0, "too_close_to_tell": 1}}, "PBE0-D3(BJ) against ωB97M-V": {"on_each_member's_sign": {"agree": 6, "disagree": 0}, "on_each_pair's_order": {"agree": 14, "disagree": 0, "too_close_to_tell": 1}, "mean_difference": 5.37, "mean_absolute_difference_as_percent_of_the_mean_size": 3.3, "mean_absolute_difference_in_changes_between_members_as_percent_of_their_mean_size": 8.7}, "r²SCAN-D4 against ωB97M-V": {"on_each_member's_sign": {"agree": 6, "disagree": 0}, "on_each_pair's_order": {"agree": 14, "disagree": 0, "too_close_to_tell": 1}, "mean_difference": -1.03, "mean_absolute_difference_as_percent_of_the_mean_size": 4.4, "mean_absolute_difference_in_changes_between_members_as_percent_of_their_mean_size": 11.8}, "ωB97M(2) against ωB97M-V": {"on_each_member's_sign": {"agree": 6, "disagree": 0}, "on_each_pair's_order": {"agree": 14, "disagree": 0, "too_close_to_tell": 1}, "mean_difference": 3.38, "mean_absolute_difference_as_percent_of_the_mean_size": 1.2, "mean_absolute_difference_in_changes_between_members_as_percent_of_their_mean_size": 2.8}, "CCSD(T) against ωB97M-V": {"on_each_member's_sign": {"agree": 6, "disagree": 0}, "on_each_pair's_order": {"agree": 14, "disagree": 0, "too_close_to_tell": 1}, "mean_difference": 4.47, "mean_absolute_difference_as_percent_of_the_mean_size": 1.7, "mean_absolute_difference_in_changes_between_members_as_percent_of_their_mean_size": 3.5}}}]}